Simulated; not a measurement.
{"formula": "Mg3MnAu12", "space_group": "P4/mmm", "property": "altermagnetism and spin splitting", "method": {"name": "r²SCAN", "program": "dft", "known_error": "Its classing of a given order agreed with a second analysis for all 137 antiferromagnets in our tests, so it is as sure as the calculated order and structure."}, "notes": ["In the calculated order, spins are opposed in half of the Mn–Mn pairs at 4.10 Å and in all at 5.80 Å. The real crystal's pattern can be another.", "The values leave out spin–orbit coupling.", "The remaining notes are on the crystal's structure and ground state.", "r²SCAN can give a metal moments that are too large, or that the real one lacks, and can choose the wrong order."], "values": {"is_altermagnet": false, "largest_spin_moment_within_a_sphere_μB": 4.4}, "structure": {"cell": {"a": 4.101, "c": 16.401}, "sites": [["Mg", "1a", 0, 0, 0], ["Mg", "2g", 0, 0, 0.2507], ["Mn", "1b", 0, 0, 0.5], ["Au", "1c", 0.5, 0.5, 0], ["Au", "1d", 0.5, 0.5, 0.5], ["Au", "2h", 0.5, 0.5, 0.251], ["Au", "4i", 0, 0.5, 0.1254], ["Au", "4i", 0, 0.5, 0.3762]], "relaxed_in": "r²SCAN", "starting_structure": "a calculated one from the Alexandria database"}, "ground_state": {"method": "r²SCAN", "program": "dft", "energy_above_hull_meV_per_atom": 27, "magnetic_order": "antiferromagnetic"}, "notes_on_the_results": {"notes": ["It isn't an altermagnet, since a translation takes one spin's atoms to the other's, which makes the two spins' bands the same at every k-point. None of the orders that were searched is one."]}}